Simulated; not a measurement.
{"formula": "Ti2Pd3Ag", "space_group": "P4/mmm", "property": "orbital make-up of the electronic states", "method": {"name": "r²SCAN, with Löwdin's projections of the states", "program": "our DFT code", "known_error": "In our tests on 61 crystals, our DFT code and VASP agreed within 0.05 eV on a centre and 1 point on a share nine times in ten, but another choice of orbitals often changes a share by 10 to 60% of itself, and typically moves a centre by 0.1 eV, or by 0.3 for an early metal's d and 0.7 for a metal's p."}, "notes": ["Our DFT code projects the states on free atoms' orbitals, made orthogonal by Löwdin's method, and our own script averages over energy, so counts and shares are approximate.", "A shell's centre is the mean energy of the middle 80% of its filled states, over all its element's atoms, and its marks are the means around their 10% and 90% points. Its count includes its share of the bonds, so a formally empty shell has one too.", "Energies are from the Fermi level, and states are counted down to −12 eV, or −17 for Ti 3d. A shell may have gaps between its marks, so its centre is a mean and needn't be a level. Weight in a distant band can pull a mark far out, and the centre too.", "Densities of states are of both spins, and are converged to about 5%, except beside narrow peaks and in dips. Those at the Fermi level are averaged over about 0.1 eV, so beside a steep edge they take in its tail.", "The rest of the states lies in shells that aren't named, such as most elements' outer s, or in no orbital, as between the atoms. Most metals' empty p shells aren't projected on, so their neighbours' counts and shares take in part of that weight."], "caution": "The crystal's structure or ground state is in some doubt; see the notes after the results.", "structure": {"cell": {"a": 3.133, "c": 9.69}, "sites": [["Ti", "2g", 0, 0, 0.1697], ["Pd", "1c", 0.5, 0.5, 0], ["Pd", "2h", 0.5, 0.5, 0.3164], ["Ag", "1b", 0, 0, 0.5]], "relaxed_in": "r²SCAN", "starting_structure": "a calculated one from the Alexandria database"}, "values": {"filled_shells": {"Ti 3d": {"electrons_per_atom": 2.7, "centre_eV": -2.39, "lower_mark_eV": -4.9, "upper_mark_eV": -0.2}, "Pd 4d": {"electrons_per_atom": 9.3, "centre_eV": -3.71, "lower_mark_eV": -5.2, "upper_mark_eV": -2.1}, "Ag 4d": {"electrons_per_atom": 9.8, "centre_eV": -4.62, "lower_mark_eV": -5.7, "upper_mark_eV": -2.8}}, "states_at_the_fermi_level_per_eV_per_atom": 0.87, "mean_states_per_eV_per_atom_in_ranges_from_the_fermi_level": {"−1.5 to 0 eV": 0.54, "−0.3 to 0 eV": 0.83, "0 to 0.3 eV": 0.87, "0 to 1.5 eV": 1.18}, "shares_at_the_fermi_level_percent": {"Ti 3d": 63, "Pd 4d": 17, "Ag 4d": 1, "the rest": 19}, "states_at_the_fermi_level_per_eV_per_atom_of_its_element": {"Ti 3d": 1.65, "Pd 4d": 0.3, "Ag 4d": 0.033}}, "ground_state": {"method": "r²SCAN", "program": "our DFT code", "energy_above_hull_meV_per_atom": 78, "magnetic_order": "none"}, "notes_on_the_results": {"notes": ["Within 1.5 eV of the Fermi level the density of states, per eV and atom and averaged over about 0.1 eV, is highest (1.79) at +0.40 eV. It stays above half of that from +0.18 to +1.08 eV. Within 1.5 eV of the Fermi level it is lowest (0.37) at −1.00 eV.", "The remaining notes are on the crystal's structure and ground state.", "Started from a learned potential's guess instead, DFT relaxes the crystal into another form, with space group P4/mmm and 15.76 Å³ per atom, which is 21 meV per atom lower, and which the energy above the hull doesn't count."]}, "run_times": {"this_property": ["Our DFT code, r²SCAN single point with density of states (6 atoms, 484 k-points, 3,087-point k-mesh for the density of states): 61 s on 4 vCPUs (Intel Xeon)."]}}